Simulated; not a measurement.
{"film": "amorphous In–Sc oxide (In:Sc = 5:1)", "defect": "an oxygen vacancy", "series": "Oxygen vacancies in amorphous In–Sc oxide (In:Sc = 5:1), from site to site", "method": "Plane-wave PAW DFT in our DFT code, at the one k-point (¼, ¼, ¼) and at the film's own fixed lattice. r²SCAN found the structures, with the middle of a smooth cutoff at 330 eV in the searches and then at 540 eV. HSE06, DD-PBE0 and HISS are single points at those structures, at 510 eV. DD-PBE0 has 1/ε∞ = 0.246 of exact exchange, by the film's calculated ε∞, and HISS is a double range-separated hybrid. An even number of electrons was relaxed without spin, and then tested for a lower magnetic state in r²SCAN, but in the hybrids only at saddles with a narrow gap. \"HSE06, relaxed\" is no single point, but has each structure converged again in HSE06. At each charge DFT relaxed starting structures about the site, and for a full shell that stayed there a learned potential proposed more. The lowest form at the site was taken, which needn't be the lowest in the cell. Where hops were searched, it then settled, step by step, into any lower minimum that it reaches with its electrons kept, either over less than 0.2 eV or, if that minimum is no hop away, by a way no higher than its lowest hop. Values are for the settled form unless they say otherwise. A vacancy lies at that O site of the perfect film which is left over when all O are matched to those by the least movement, so it can move while trapped electrons stay on some of the same metals. An ionised one often settles at another site, and its main level then includes that move. Annealing, which wasn't done, would let an ionised one find lower sites and the glass close up further about it, and so raise its levels. Where no other start held two electrons, some moved metals or an O by 1 to 3 Å to make room for them, and how fast such a form arises is unknown. A formation energy has the Fermi level at the conduction edge, counts O from ½O₂ and H from ½H₂ at rest, and has Kumagai and Oba's correction for a charge's images. A level (q/q′) is the Fermi level at which those charges tie. Levels are counted from the same method's conduction edge in the perfect cell, with its atoms at rest, so a negative one is in the gap and a positive one in the band. That edge is at Γ, from a 2×2×2 mesh. Electrons that spread over more than a quarter of the atoms are the band's, and give no value. Atoms' shares and charges, lengths and harmonic wavenumbers are r²SCAN's. A free energy adds the ideal gas and three modes for each atom that comes or goes, and no other change in the film's vibrations or edges. To see whether the glass itself had relaxed, each full shell's form was undone, with any missing O put back in the best of up to 25 holes. A form one hop away wasn't, and may include such a gain. It's the end of one of the lowest few hops, and others may end lower. A metal counts as bonded to O and to H within 2.65 and 2.45 Å for In and 2.7 and 2.5 Å for Sc. A bond to O is broken or made if it passes that by 0.15 Å on both sides. Coordinates are in Å from the O, the vacant site, the H or the middle of two H.", "film's_making": "The film is modelled by 6 cubic and periodic cells of 150 atoms, with no surface and no hydrogen of their own. They're fully oxidised (In at +3, Sc at +3), so no cation dopes them, and they have no carriers. A learned potential cooled each from a melt, at 30 K/ps from 1,900 to 700 K, at no pressure. Its cations began mixed at random, and cells so small can't show whether they would separate. 2 more of this film's cells were dropped for beginning to crystallise. r²SCAN relaxed the cells to zero pressure, though a cube keeps a shear stress, mostly of 1 to 2 GPa, and aged them: it put a vacancy (neutral, and +2) or a proton at each O, or a hydride beside each metal atom, relaxed, undid that and relaxed again, and kept forms that were over 0.04 eV lower with no O–O or metal–metal bond. A wider search can still find lower ones. A sputtered or ALD film isn't made so, and its structure may differ.", "known_errors": "A random sample of defects was repeated, across some tens of amorphous oxides of In or Sn with various other cations. At the same structures, 34 r²SCAN levels differed in VASP by 0.03 eV, and 70 formation energies by 0.05 (root mean squares; 2 and 4% of the gap). From each method's conduction edge, 136 levels lay on average 0.53 eV higher in r²SCAN than in the RPA with G₀W₀'s edge, and 0.38 higher in HSE06 (20 and 14% of G₀W₀'s gap). DD-PBE0's and HISS's differed from the RPA's by 2 and 4% of it (root mean squares), though their gaps are 19 and 23% wider. None of those was a one-electron level, or that of a hydroxyl's own search. The following tests are of the same methods in amorphous In–Ga–Zn oxides, and not in this film. At 34 sites r²SCAN's search was repeated with twice the effort and another seed. Of their 60 forms, 49 kept their energy within 0.05 eV. Seven came out lower, by up to 0.4 eV (about 30% of r²SCAN's gap), and four higher, by up to 0.75. Forms in five compositions were relaxed again in cells eight times as large, in r²SCAN at the lower cutoff and with no new search. Some bare vacancies then gave their electrons to the band, and fell by 0.4 to 1.5 eV (30% of r²SCAN's gap or more), so the small cell can hold forms that a film wouldn't. They were all three neutral ones whose filled level lay within 0.3 eV of the conduction edge, three of 13 from there to 0.7, and seven of nine at +1 within 0.6, but none of 13 deeper forms. With electrons kept at the defect, 39 levels moved by 0.05 eV (root mean square; 4% of that gap), and 81 formation energies by 0.06, but 20 others, in which more than five atoms move over 0.5 Å, by 0.18 (15%). Where the ionised vacancy barely stays at its site, how far it settles depends on the search. ", "lab_check": "Nothing that this method gives for defects in this film has been checked against measurements. Against six measured amorphous oxides with Sn or Mg, HSE06's gaps were on average 31% too narrow, and HISS's and DD-PBE0's 12 and 15% off (root mean squares). What follows is of the same method in oxides of In, Ga and Zn alone. We found no measured thermodynamic level or formation energy of this defect in an amorphous film, so those and their trends with composition are unchecked. In crystalline ZnO, each method makes the vacancy deep, with no stable +1 charge, as is observed. Its filled level's depth there was 32% (1.0 eV) less than its absorption peak's energy in HSE06, which misses our bar of 0.8 eV, and 9 to 11% less in DD-PBE0 and HISS. With no bar set, 53 neutral vacancies' filled levels in amorphous InGaZnO₄ were compared with the mean optical depths of states in two sorts of transistor, which were put down to vacancies only by comparison with DFT. On average HSE06's were 17 and 31% too shallow, DD-PBE0's 36 and 13% too deep, and HISS's within 15%. HSE06's gap of amorphous InGaZnO₄ is 21% under measured ones, and DD-PBE0's and HISS's are 8 to 9% over.", "cell": {"atoms": "In50 Sc10 O90", "side_Å": 12.52, "film's_density_g/cm³": 6.45}, "site": "cell 4, site 125 (In3Sc), an O that was chosen at random, apart from its cell's others", "that_O_in_the_perfect_film": {"its_metals_(and_how_many_O_each_has)": "Sc at 2.13 Å (6 O), In at 2.18 Å (6 O), In at 2.22 Å (6 O), In at 2.29 Å (5 O)", "Bader_charge_e": -1.33, "electron's_potential_energy_over_the_mean_at_O_eV": 0.16, "atoms_within_3.5_Å_xyz": "O 0.00 0.00 0.00; Sc 0.42 -0.80 -1.93; In -1.94 0.05 0.98; In 1.33 -0.09 1.77; In 0.63 2.17 -0.40; O 0.73 1.99 1.70; O 1.37 1.15 -2.07; O 2.91 0.15 0.40; O -0.62 -0.69 2.82; O -2.12 -2.00 0.65; O -2.66 1.24 -0.63; O -1.70 -1.09 -2.48; O -0.11 -2.97 -1.55; O 2.24 -1.68 -1.86"}, "cell's_gap_eV": {"r²SCAN": 1.44, "HSE06": 2.35, "DD-PBE0": 3.01, "HISS": 3.24, "HSE06, relaxed": 2.47}, "calculated_static_permittivity_in_the_correction": 18.0, "charges": [{"charge": "+2", "starting_structures": "26, of which 2 went to another place or bonding", "has_settled_at_another_O_site": {"its_metals_(and_how_many_O_each_has)": "In at 2.09 Å (6 O), Sc at 2.14 Å (6 O), In at 2.15 Å (5 O), In at 2.31 Å (6 O)", "Bader_charge_e": -1.3, "electron's_potential_energy_over_the_mean_at_O_eV": 0.13}, "from_the_chosen_site_Å": 4.4, "film's_change": {"furthest_move": "O by 3.03 Å", "move_over_0.5_Å": "4 O", "bonds_broken": "4 In–O", "bonds_made": "4 In–O and 1 Sc–O"}, "atoms_within_3.5_Å_xyz": "O 0.63 0.57 -1.29; In -0.28 2.08 -0.02; Sc -1.39 -0.49 -1.65; In -1.16 -0.90 1.78; In 2.42 0.25 -0.12; O -1.67 1.28 1.53; O -2.53 -0.93 0.22; O 2.01 -1.76 -0.46; O 0.83 -0.88 2.45; O -1.99 1.43 -1.27; O 1.71 1.81 1.19; O -0.96 -2.56 -1.39", "formation_energy_eV": {"r²SCAN": 2.7, "HSE06": 2.77, "DD-PBE0": 3.38, "HISS": 3.81, "HSE06, relaxed": 2.89}, "of_which_the_images'_correction_in_r²SCAN_eV": 0.32, "a_lower_form_one_hop_away": {"hop": "the vacancy moves", "barrier_in_r²SCAN_eV": 0.77, "formation_energy_eV": {"r²SCAN": 2.08, "HSE06": 2.14, "DD-PBE0": 2.75, "HISS": 3.11, "HSE06, relaxed": 2.23}}, "formation_energy_at_the_chosen_site,_before_it_settles_eV": {"r²SCAN": 3.12, "HSE06": 3.28, "DD-PBE0": 3.88, "HISS": 4.39, "HSE06, relaxed": 3.33}}, {"charge": "+1", "starting_structures": "4, of which 4 gave electrons to the conduction band", "no_form": "r²SCAN found none here, and the hybrids weren't tried."}, {"charge": "0", "starting_structures": "68, of which 45 gave electrons to the conduction band and 6 went to another place or bonding", "trapped_electrons": {"of_the_highest_filled_level": "In with 4 O has 21% (and gains 0.67 e), In with 5 O has 13% (and gains 0.40 e)", "closest_of_those_metals": "In–In at 2.92 Å, against 4.29 in the perfect film"}, "film's_change": {"furthest_move": "In by 1.26 Å", "move_over_0.5_Å": "1 In and 2 O", "bonds_broken": "2 In–O", "bonds_made": "2 In–O"}, "atoms_within_3.5_Å_xyz": "In 1.43 -0.21 1.72; In -2.02 0.11 1.13; O -1.97 1.20 -0.73; Sc 0.42 -0.76 -2.27; O 0.66 1.81 1.52; In 0.52 2.40 -0.46; O 1.14 1.15 -1.98; O -1.87 -1.86 0.53; In 1.29 -2.61 0.04; O -0.64 -0.65 2.78; O 3.03 0.07 0.33; O -1.65 -1.12 -2.61; O -0.03 -2.90 -1.66; O 2.29 -1.69 -1.93", "trapped_electrons'_Kohn–Sham_level_eV": {"r²SCAN": -0.48, "HSE06": -0.94, "DD-PBE0": -1.56, "HISS": -1.35, "HSE06, relaxed": -1.09}, "formation_energy_eV": {"r²SCAN": 4.47, "HSE06": 4.25, "DD-PBE0": 4.27, "HISS": 4.79, "HSE06, relaxed": 4.25}}], "level_(+2/0)_from_the_conduction_edge_eV": {"r²SCAN": 0.88, "HSE06": 0.74, "DD-PBE0": 0.45, "HISS": 0.49, "HSE06, relaxed": 0.68}, "that_level_with_the_lower_forms_one_hop_away_eV": {"r²SCAN": 1.19, "HSE06": 1.06, "DD-PBE0": 0.76, "HISS": 0.84, "HSE06, relaxed": 1.01}, "stable_charge_at_the_conduction_edge,_before_any_hop": {"r²SCAN": "+2", "HSE06": "+2", "DD-PBE0": "+2", "HISS": "+2", "HSE06, relaxed": "+2"}, "those_methods_agree_on_it": true, "levels_with_every_charge_at_the_chosen_site_eV": {"(+2/0)": {"r²SCAN": 0.67, "HSE06": 0.49, "DD-PBE0": 0.19, "HISS": 0.2, "HSE06, relaxed": 0.46}}, "notes": ["At charge 0, r²SCAN's search found a way under 0.2 eV high on which it gives electrons to the conduction band.", "At charge 0, the first starts gave no form, so further ones moved metals or an O by 1 to 3 Å, and how fast this one arises is unknown.", "At charge 0, a start in which the vacancy went to another site lay 1.0 eV lower in the search."], "note_on_the_runs": "A run of rough relaxations has up to four, with the time of all and the steps of the longest.", "run_times": ["rough r²SCAN relaxations of a search, in our DFT code, 34 runs (149 to 150 atoms): 68 to 802 s each on 4 vCPUs (AMD EPYC, Intel Xeon).", "relaxations with a learned potential, and not DFT, 2 runs (149 atoms): 8 to 9 s each on one shared H100.", "r²SCAN relaxation and single point, in our DFT code, 4 runs (149 to 150 atoms): 229 to 429 s each on 8 vCPUs (AMD EPYC, AMD EPYC 9755).", "single points in HSE06, DD-PBE0, HISS, with the search for lower states, in our DFT code, 4 runs (149 to 150 atoms): 44 to 47 s each on one H100.", "HSE06 relaxation and single point, in our DFT code, 3 runs (149 atoms): 21 to 24 s each on one H100.", "the molecule O₂ in each method, in our DFT code (2 atoms): 246 s on 8 vCPUs (AMD EPYC).", "r²SCAN force constants by finite differences, in our DFT code (150 atoms): 258 s on 8 vCPUs (Intel Xeon).", "HSE06 relaxation and single point, in our DFT code (150 atoms): 766 s on 16 vCPUs (Intel Xeon).", "single points in r²SCAN, HSE06, DD-PBE0, HISS, with the search for lower states, in our DFT code (150 atoms): 118 s on one H100.", "single points in HSE06, with the search for lower states, in our DFT code (150 atoms): 33 s on one H100."]}